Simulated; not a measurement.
{"formula": "MgBi2", "space_group": "I4/mmm", "property": "optical response and colour of a metal", "method": {"name": "r²SCAN+rVV10", "program": "dft", "known_error": "In our tests on 21 metals, its reflectance near 633 nm missed the measured one by 4 percentage points in the median, but by 19 to 28 in copper, TiN and AuAl₂, and in an earlier test by 38 in VN."}, "notes": ["The spectrum is that of independent particles, without local fields or spin–orbit coupling. The free electrons' damping isn't calculated, but taken as 0.1 eV. The transitions between bands are smeared by 0.1 eV, and their lifetimes, which would smooth peaks and dips, are left out.", "A reflectance is a flat surface's at normal incidence, and the colour is that of its mirror reflection in daylight. They and ε are means over polarisations. The film is free-standing and has that mean ε, and the sunlight is AM1.5G. The sphere is far smaller than the wavelength, and a value for a range is a mean over photon energy.", "Local fields would change ε most for light polarised perpendicular to its layers.", "The lowest plasmon is taken as the first energy at which ε₁ rises through zero with an ε₂ under 2, or under 5 if that zero is sharp. The strongest peak of energy loss can lie far higher. Over 8 eV ε₁ often grazes zero, so the plasmon can be many eV wide, and another zero could have counted. Its energy hasn't been tested against measurement."], "caution": "The crystal's structure or ground state is in some doubt; see the notes after the results.", "structure": {"cell": {"a": 3.782, "c": 11.992}, "sites": [["Mg", "2a", 0, 0, 0], ["Bi", "4e", 0, 0, 0.3666]], "relaxed_in": "r²SCAN+rVV10", "starting_structure": "a calculated one from the Alexandria database"}, "values": {"unscreened_plasma_energy_of_free_electrons_eV": 7.43, "least_unscreened_plasma_energy_over_polarisations_eV": 4.35, "polarisation_of_plasmon_and_onset": "across c", "lowest_plasmon_eV": 14.72, "interband_onset_eV": null, "reflectance_percent": {"450 nm": 63, "550 nm": 66, "633 nm": 72, "650 nm": 73}, "permittivity_at_633_nm": {"ε1": -6.1, "ε2": 13}, "interband_ε2": {"0.5 eV": 26, "0.75 eV": 31, "1 eV": 21, "1.25 eV": 14, "1.5 eV": 14, "2 eV": 12, "3 eV": 12, "5 eV": 8.4}, "plasmonic_quality_−ε1/ε2_at_633_nm": 0.48, "colour_CIELAB": {"L*": 85, "a*": 3, "b*": 5, "C*": 5}, "sunlight_absorbed_by_an_opaque_piece_percent": 27, "daylight_through_a_10_nm_film_percent": 30, "width_of_hyperbolic_range_eV": 0.0, "absorption_of_a_small_sphere_in_water_um2_per_um3": {"400 to 700 nm": 21, "700 to 1350 nm": 2.6}, "mean_interband_ε2_from_800_to_2500_nm": 22}, "ground_state": {"method": "r²SCAN+rVV10", "program": "dft", "energy_above_hull_meV_per_atom": 142, "magnetic_order": "none"}, "notes_on_the_results": {"notes": ["The free electrons' plasma energy is 7.43 eV (8.6 across c and 4.4 along c). The plasmon is given for light polarised across c, where the crystal conducts best. That polarisation's ε₁ first rises through zero at 3.75 eV, but with an ε₂ of 6.9 that is too damped to count as a plasmon. The lowest zero that is sharp, or has little loss, is the plasmon at 14.72 eV.", "Up to 8 eV, the mean ε₂ of the transitions between bands has local peaks of 39 at 0.6 eV, 19 at 2.6 eV and 9.5 at 4.6 eV. For light polarised across c, the ε₂ of the transitions between bands is already over 1 at 0.3 eV, the lowest energy that is looked at, so no onset is given. A clear window, in which it stays under 1 just above the plasmon, is looked for only where the plasmon lies under 5 eV.", "At 633 nm, by axis, ε is −14 + 6.8i across c and 10 + 25i along c. Depending on the polarisation, it reflects 81% across c and 53% along c, a contrast of 28 points.", "Between 0.5 and 5 eV, a small sphere of it in water absorbs with its most prominent peak at 3.61 eV, where its cross-section for each volume is 45 μm² per μm³ and ε is −1.9 + 6.1i for the polarisation that absorbs most. By 5 eV that cross-section has risen further, to 59. The sphere's plasmon needs ε₁ near −3.5 and a small ε₂.", "From 0.62 eV to 2.62 eV, ε₁ is negative for one polarisation and positive for another, and that is the widest of several such stretches. But to count as hyperbolic it has to be larger in size than ε₂ in both, and no such range is 0.05 eV wide. Within that stretch it comes nearest at 1.96 eV, where ε is −14 + 6.8i across c and 10 + 25i along c.", "The remaining notes are on the crystal's structure and ground state.", "Another structure of this formula, one from the Materials Project in space group C2/m, lies 31 meV per atom below the crystal."]}, "run_times": {"this_property": ["r²SCAN+rVV10 single point with independent-particle optics (3 atoms, 800 k-points, 400-point k-mesh for the optics, 46 bands, k·p interpolation between the k-points): 26 s on 4 vCPUs (Intel Xeon)."]}}